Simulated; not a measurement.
{"material": "amorphous Tm₀.₈Nb₀.₂O₁.₇ on InP", "family": "amorphous insulators on silicon, germanium and other cubic channels", "design": {"channel": "InP", "host": "Tm", "guest": "Nb", "share": 0.2, "nitrogen": 0}, "what": "one periodic stack of amorphous Tm₀.₈Nb₀.₂O₁.₇ and InP(001), with two interfaces", "formula": "In48Nb10Tm40O97P40", "method": "A stack is periodic, with two abrupt interfaces on InP(001), and has no native oxide, interlayer, hydrogen or fixed charge. Both of the channel's faces end in In. The insulator has just enough extra anions to take the electrons of the faces' cut bonds. The insulator was melted and quenched between the faces by the learned potential PET-MAD, with every mass set to 25 u, under restraints that keep the channel whole, its back bonds free of anions, the anions apart and the film unpolarised. Then r²SCAN relaxed it for up to about eight steps at one k-point, with the channel's inner planes held, and lined up the two sides by the potentials at their atoms. The insulator's edges are medians over 6 cells of the glass alone, which PET-MAD quenched and r²SCAN relaxed. They are from PBE0 with 1/ε∞ of exact exchange, in one snapshot of PET-MAD's zero-point and 300 K vibrations. The channel's edges are HSE06's at r²SCAN's lattice, with the valence edge raised as spin–orbit coupling raises r²SCAN's. The code is our DFT code, but for the channel's lattice and spin–orbit shift and the glass's ε∞, which are VASP's.", "check_against_measurements": {"summary": "This method failed its check, against internal photoemission from one group on 12 channels and photoemission from seven groups on silicon. Between channels, a change in the insulator's conduction edge over the channel's valence edge was 0.68 eV off (root mean square), where 0.5 was allowed and predicting no change gives 0.70. A change of insulator was 0.69 eV off for electrons, against 0.64, and 0.87 for holes, against 0.92. Without silica, both were about twice as far off as predicting no change. Against internal photoemission, the conduction edges of insulators other than silica lay 0.5 eV too low on silicon, on average, and 0.5 eV too high on germanium. Barriers for holes were 0.7 eV too high on average, and Al₂O₃'s and HfO₂'s on silicon 0.9 to 2.3 eV too high. Nine of the alloy channels weren't compared, SiGe among them. The channel's gap, which the barrier for electrons subtracts, is unchecked, as are the density, the permittivity and the bonds.", "properties": {}}, "known_limit": "Where our DFT code holds a lanthanide's 4f shell in the core, it uses pslibrary's PAW files with an added f projector. That projector was set by agreement with VASP, so a repeat in VASP isn't wholly independent.", "caveats": ["The potential feels no long-range field, and it sets where the ions near the interface end up, and so the interface's dipole. Melting eight pairs again in r²SCAN moved their mean barriers by up to 0.7 eV, and the standard errors leave that out.", "A stack has a gap if r²SCAN gives it over 0.3 eV at its one k-point. The others are averaged in, and the mean is unsound if they are the majority.", "The learned potential treated Tm as Lu. DFT has Tm with its 4f shell in the core, so the edges leave out any 4f levels.", "By our own rule, a cell is partly crystallised if its cations' strongest Bragg peak is over half a perfect crystal's. Glassy ones have 0.15 to 0.4 of it, and some lie between.", "The hybrid's gaps of these glasses can miss those of real films by about 2 eV either way. Silica's is 9.9 eV against a measured 8.9 (Afanas'ev and Stesmans, 2000)."], "this_stack": {"electron_barrier_ev": 2.396, "hole_barrier_ev": 1.591, "r2scan_gap_at_one_k_point_ev": 1.795}, "mean_of_all_stacks": {"electron_barrier_ev": 2.134, "hole_barrier_ev": 1.851, "percent_with_a_gap": 100.0}, "partly_crystallised": false, "strongest_bragg_peak_of_the_cations": 0.23, "mean_atom_of_the_channel_faces": {"bonds_to_insulator_anions": 2.25, "bonds_to_insulator_cations": 0.0, "bonds_along_the_face": 0.0, "share_with_under_four_bonds": 0.0}, "largest_force_left_ev_angstrom": 0.105, "quench_ps": 13.8, "structure_from_learned_potential": {"lattice_angstrom": [[11.81, 0.0, 0.0], [0.0, 11.81, 0.0], [0.0, 0.0, 31.455]], "sites_fractional": [["In", 0.0247, 0.0276, 0.4768], ["In", 0.2453, 0.269, 0.4647], ["In", 0.9856, 0.5066, 0.4791], ["In", 0.2617, 0.7654, 0.4809], ["In", 0.4779, 0.9658, 0.4584], ["In", 0.7704, 0.2681, 0.4675], ["In", 0.52, 0.5096, 0.4674], ["In", 0.7764, 0.7413, 0.4693], ["P", 0.1172, 0.3916, 0.4224], ["P", 0.3726, 0.1272, 0.4224], ["P", 0.1308, 0.8783, 0.4289], ["P", 0.3713, 0.6268, 0.4287], ["P", 0.6281, 0.3722, 0.4194], ["P", 0.8837, 0.1247, 0.4254], ["P", 0.6363, 0.8653, 0.4216], ["P", 0.8878, 0.6215, 0.4185], ["In", 0.0038, 0.2542, 0.3762], ["In", 0.2471, 0.9997, 0.3758], ["In", 0.0084, 0.7572, 0.3761], ["In", 0.251, 0.5033, 0.3763], ["In", 0.4994, 0.2479, 0.3743], ["In", 0.7531, 0.0025, 0.3763], ["In", 0.4987, 0.7467, 0.3762], ["In", 0.7534, 0.5021, 0.3739], ["P", 0.125, 0.125, 0.3285], ["P", 0.375, 0.375, 0.3285], ["P", 0.125, 0.625, 0.3285], ["P", 0.375, 0.875, 0.3285], ["P", 0.625, 0.125, 0.3285], ["P", 0.875, 0.375, 0.3285], ["P", 0.625, 0.625, 0.3285], ["P", 0.875, 0.875, 0.3285], ["In", 0.0, 0.0, 0.2816], ["In", 0.25, 0.25, 0.2816], ["In", 0.0, 0.5, 0.2816], ["In", 0.25, 0.75, 0.2816], ["In", 0.5, 0.0, 0.2816], ["In", 0.75, 0.25, 0.2816], ["In", 0.5, 0.5, 0.2816], ["In", 0.75, 0.75, 0.2816], ["P", 0.125, 0.375, 0.2347], ["P", 0.375, 0.125, 0.2347], ["P", 0.125, 0.875, 0.2347], ["P", 0.375, 0.625, 0.2347], ["P", 0.625, 0.375, 0.2347], ["P", 0.875, 0.125, 0.2347], ["P", 0.625, 0.875, 0.2347], ["P", 0.875, 0.625, 0.2347], ["In", 0.0, 0.25, 0.1877], ["In", 0.25, 0.0, 0.1877], ["In", 0.0, 0.75, 0.1877], ["In", 0.25, 0.5, 0.1877], ["In", 0.5, 0.25, 0.1877], ["In", 0.75, 0.0, 0.1877], ["In", 0.5, 0.75, 0.1877], ["In", 0.75, 0.5, 0.1877], ["P", 0.125, 0.125, 0.1408], ["P", 0.375, 0.375, 0.1408], ["P", 0.125, 0.625, 0.1408], ["P", 0.375, 0.875, 0.1408], ["P", 0.625, 0.125, 0.1408], ["P", 0.875, 0.375, 0.1408], ["P", 0.625, 0.625, 0.1408], ["P", 0.875, 0.875, 0.1408], ["In", 0.0042, 0.9989, 0.0921], ["In", 0.2478, 0.2505, 0.093], ["In", 0.0073, 0.4967, 0.0899], ["In", 0.2453, 0.7503, 0.0919], ["In", 0.5045, 0.9973, 0.0941], ["In", 0.7561, 0.2457, 0.095], ["In", 0.4987, 0.4986, 0.0966], ["In", 0.7539, 0.7501, 0.0933], ["P", 0.1447, 0.3785, 0.0395], ["P", 0.3742, 0.1186, 0.0488], ["P", 0.1192, 0.8723, 0.0411], ["P", 0.3777, 0.62, 0.0493], ["P", 0.627, 0.3731, 0.0526], ["P", 0.8896, 0.1388, 0.0441], ["P", 0.6421, 0.8873, 0.0447], ["P", 0.8759, 0.6277, 0.0417], ["In", 0.0097, 0.264, 0.9917], ["In", 0.2818, 0.9772, 0.9983], ["In", 0.9643, 0.7767, 0.9896], ["In", 0.2972, 0.495, 0.9899], ["In", 0.4991, 0.2542, 0.0077], ["In", 0.7721, 0.0117, 0.997], ["In", 0.5174, 0.7435, 0.0084], ["In", 0.7266, 0.5134, 0.0033], ["Tm", 0.2131, 0.7115, 0.8063], ["O", 0.5504, 0.6173, 0.7181], ["O", 0.878, 0.9061, 0.9585], ["Tm", 0.8546, 0.0124, 0.8982], ["Tm", 0.1813, 0.1312, 0.5596], ["Tm", 0.7175, 0.9943, 0.5251], ["O", 0.0446, 0.7889, 0.8059], ["Tm", 0.9142, 0.3323, 0.7064], ["Tm", 0.9515, 0.4691, 0.8075], ["O", 0.3914, 0.5976, 0.5613], ["O", 0.0106, 0.4714, 0.7384], ["Tm", 0.9289, 0.0463, 0.7237], ["O", 0.2044, 0.4387, 0.6829], ["O", 0.0907, 0.3525, 0.8067], ["Tm", 0.8022, 0.353, 0.9028], ["O", 0.1994, 0.6838, 0.7371], ["Tm", 0.747, 0.5194, 0.5339], ["O", 0.8255, 0.9113, 0.7566], ["Nb", 0.6016, 0.1229, 0.9024], ["O", 0.676, 0.47, 0.8734], ["Tm", 0.237, 0.4429, 0.5617], ["O", 0.2322, 0.2572, 0.7355], ["Nb", 0.3849, 0.2169, 0.7422], ["Tm", 0.1883, 0.4239, 0.7553], ["O", 0.6872, 0.7426, 0.7772], ["Tm", 0.5375, 0.7143, 0.5481], ["Nb", 0.1508, 0.8142, 0.7095], ["O", 0.348, 0.8635, 0.5961], ["O", 0.1633, 0.7401, 0.5343], ["O", 0.1574, 0.2927, 0.5902], ["O", 0.8346, 0.1985, 0.7431], ["Tm", 0.5964, 0.4167, 0.718], ["Tm", 0.2549, 0.7096, 0.5966], ["O", 0.3009, 0.7108, 0.8651], ["O", 0.0374, 0.9344, 0.8793], ["Tm", 0.0749, 0.272, 0.8641], ["O", 0.4231, 0.2943, 0.7904], ["O", 0.5347, 0.4572, 0.6544], ["Tm", 0.1667, 0.2377, 0.6609], ["Tm", 0.6963, 0.9127, 0.8137], ["O", 0.4417, 0.396, 0.8819], ["O", 0.7463, 0.113, 0.9433], ["O", 0.8672, 0.6315, 0.8194], ["O", 0.7088, 0.1892, 0.5214], ["O", 0.5174, 0.254, 0.7099], ["O", 0.153, 0.5597, 0.6071], ["Tm", 0.8681, 0.7835, 0.657], ["O", 0.1813, 0.8933, 0.9415], ["O", 0.4103, 0.8463, 0.5038], ["Tm", 0.9597, 0.7542, 0.8648], ["O", 0.612, 0.8735, 0.5586], ["O", 0.1537, 0.0649, 0.6236], ["O", 0.0165, 0.1841, 0.6897], ["O", 0.634, 0.6444, 0.496], ["Tm", 0.3019, 0.5163, 0.8735], ["O", 0.9581, 0.425, 0.8749], ["Tm", 0.7509, 0.5264, 0.6398], ["Tm", 0.3074, 0.7588, 0.9312], ["O", 0.1582, 0.5609, 0.9528], ["Nb", 0.6385, 0.7454, 0.7181], ["O", 0.5452, 0.0563, 0.5089], ["Tm", 0.0937, 0.9716, 0.8109], ["Tm", 0.4963, 0.2326, 0.5246], ["O", 0.595, 0.4673, 0.7856], ["O", 0.6785, 0.8117, 0.6624], ["O", 0.2082, 0.3614, 0.8966], ["O", 0.3924, 0.4491, 0.726], ["O", 0.273, 0.5309, 0.8031], ["O", 0.1743, 0.8164, 0.6511], ["Nb", 0.3992, 0.9058, 0.7648], ["O", 0.4016, 0.0674, 0.761], ["O", 0.5021, 0.9089, 0.8159], ["O", 0.3088, 0.8946, 0.7115], ["O", 0.8503, 0.8832, 0.4996], ["O", 0.931, 0.2014, 0.5856], ["O", 0.9571, 0.3993, 0.9523], ["Tm", 0.51, 0.4597, 0.5853], ["O", 0.4856, 0.6, 0.8443], ["O", 0.5789, 0.4236, 0.521], ["O", 0.6766, 0.167, 0.6472], ["O", 0.6776, 0.2437, 0.8764], ["O", 0.3459, 0.3454, 0.5122], ["O", 0.2574, 0.8973, 0.7973], ["Tm", 0.5495, 0.501, 0.925], ["O", 0.9426, 0.8415, 0.5998], ["O", 0.001, 0.7419, 0.7028], ["O", 0.6387, 0.5944, 0.5855], ["O", 0.4747, 0.169, 0.8695], ["Nb", 0.8401, 0.1875, 0.8043], ["O", 0.3536, 0.397, 0.6159], ["O", 0.5355, 0.8718, 0.7308], ["O", 0.0831, 0.9421, 0.7366], ["O", 0.6059, 0.6216, 0.9742], ["Tm", 0.4532, 0.9707, 0.5623], ["O", 0.9001, 0.6148, 0.6339], ["Tm", 0.9612, 0.0257, 0.6072], ["O", 0.7929, 0.4118, 0.5882], ["O", 0.9906, 0.3949, 0.6492], ["Tm", 0.3576, 0.2504, 0.9146], ["O", 0.6651, 0.9912, 0.8815], ["Tm", 0.4391, 0.5666, 0.7764], ["Tm", 0.0549, 0.5556, 0.6645], ["Nb", 0.0345, 0.5283, 0.9189], ["Nb", 0.3564, 0.4868, 0.667], ["O", 0.2664, 0.1008, 0.944], ["Tm", 0.9857, 0.7979, 0.54], ["Tm", 0.3075, 0.9765, 0.6488], ["O", 0.7742, 0.0348, 0.5852], ["O", 0.0937, 0.597, 0.8672], ["Tm", 0.681, 0.9891, 0.6402], ["O", 0.6938, 0.4069, 0.9532], ["Tm", 0.9842, 0.3688, 0.5829], ["O", 0.3478, 0.633, 0.6539], ["O", 0.5536, 0.2773, 0.5848], ["O", 0.3992, 0.7399, 0.7861], ["O", 0.8839, 0.6431, 0.5186], ["O", 0.512, 0.1604, 0.9518], ["Tm", 0.5566, 0.3344, 0.8364], ["O", 0.9007, 0.1853, 0.8666], ["O", 0.0791, 0.4487, 0.5295], ["Tm", 0.4988, 0.2015, 0.6433], ["O", 0.8649, 0.9758, 0.6645], ["O", 0.3341, 0.1558, 0.6723], ["O", 0.9495, 0.6608, 0.9301], ["O", 0.3776, 0.5856, 0.9345], ["O", 0.8399, 0.8774, 0.8514], ["O", 0.0422, 0.9866, 0.5414], ["O", 0.0293, 0.1318, 0.9405], ["O", 0.1393, 0.1555, 0.4938], ["O", 0.4957, 0.0238, 0.6277], ["O", 0.7585, 0.416, 0.6921], ["O", 0.6301, 0.7549, 0.857], ["O", 0.7155, 0.0989, 0.8084], ["O", 0.4061, 0.3651, 0.9684], ["O", 0.82, 0.3494, 0.8078], ["Tm", 0.8872, 0.7487, 0.7623], ["Nb", 0.4732, 0.7721, 0.8507], ["Tm", 0.7482, 0.2256, 0.5884], ["O", 0.4455, 0.838, 0.9021], ["Tm", 0.6813, 0.5991, 0.8268], ["O", 0.3807, 0.8366, 0.9862], ["O", 0.8479, 0.4035, 0.4964], ["O", 0.786, 0.6748, 0.7094], ["Nb", 0.1366, 0.0347, 0.9154], ["O", 0.3602, 0.125, 0.5553], ["O", 0.9741, 0.0962, 0.7934], ["O", 0.1684, 0.1061, 0.8623]]}, "structure_after_r2scan": {"lattice_angstrom": [[11.81, 0.0, 0.0], [0.0, 11.81, 0.0], [0.0, 0.0, 31.455]], "sites_fractional": [["In", 0.0136, 0.0271, 0.4776], ["In", 0.2337, 0.2679, 0.4653], ["In", 0.9706, 0.5078, 0.4812], ["In", 0.2506, 0.7617, 0.4825], ["In", 0.4647, 0.9639, 0.459], ["In", 0.7581, 0.2689, 0.4688], ["In", 0.5116, 0.5125, 0.4686], ["In", 0.7645, 0.7394, 0.4701], ["P", 0.1087, 0.3939, 0.4232], ["P", 0.3656, 0.1286, 0.4226], ["P", 0.1244, 0.8794, 0.4298], ["P", 0.364, 0.6277, 0.4291], ["P", 0.6203, 0.3753, 0.4201], ["P", 0.8759, 0.1272, 0.4262], ["P", 0.6275, 0.8672, 0.4227], ["P", 0.8811, 0.6227, 0.4195], ["In", 0.0013, 0.2525, 0.3769], ["In", 0.2436, 0.9975, 0.3762], ["In", 0.0061, 0.7552, 0.3769], ["In", 0.2477, 0.5002, 0.3769], ["In", 0.4972, 0.2463, 0.3747], ["In", 0.7501, 0.0008, 0.3771], ["In", 0.4956, 0.7447, 0.3768], ["In", 0.7507, 0.4994, 0.3746], ["P", 0.125, 0.125, 0.3285], ["P", 0.375, 0.375, 0.3285], ["P", 0.125, 0.625, 0.3285], ["P", 0.375, 0.875, 0.3285], ["P", 0.625, 0.125, 0.3285], ["P", 0.875, 0.375, 0.3285], ["P", 0.625, 0.625, 0.3285], ["P", 0.875, 0.875, 0.3285], ["In", 0.0, 0.0, 0.2816], ["In", 0.25, 0.25, 0.2816], ["In", 0.0, 0.5, 0.2816], ["In", 0.25, 0.75, 0.2816], ["In", 0.5, 0.0, 0.2816], ["In", 0.75, 0.25, 0.2816], ["In", 0.5, 0.5, 0.2816], ["In", 0.75, 0.75, 0.2816], ["P", 0.125, 0.375, 0.2347], ["P", 0.375, 0.125, 0.2347], ["P", 0.125, 0.875, 0.2347], ["P", 0.375, 0.625, 0.2347], ["P", 0.625, 0.375, 0.2347], ["P", 0.875, 0.125, 0.2347], ["P", 0.625, 0.875, 0.2347], ["P", 0.875, 0.625, 0.2347], ["In", 0.0, 0.25, 0.1877], ["In", 0.25, 0.0, 0.1877], ["In", 0.0, 0.75, 0.1877], ["In", 0.25, 0.5, 0.1877], ["In", 0.5, 0.25, 0.1877], ["In", 0.75, 0.0, 0.1877], ["In", 0.5, 0.75, 0.1877], ["In", 0.75, 0.5, 0.1877], ["P", 0.125, 0.125, 0.1408], ["P", 0.375, 0.375, 0.1408], ["P", 0.125, 0.625, 0.1408], ["P", 0.375, 0.875, 0.1408], ["P", 0.625, 0.125, 0.1408], ["P", 0.875, 0.375, 0.1408], ["P", 0.625, 0.625, 0.1408], ["P", 0.875, 0.875, 0.1408], ["In", 0.0017, 0.0003, 0.0926], ["In", 0.2491, 0.25, 0.0937], ["In", 0.0038, 0.5003, 0.0884], ["In", 0.2459, 0.7496, 0.0921], ["In", 0.5069, 0.9941, 0.0944], ["In", 0.7549, 0.2466, 0.0951], ["In", 0.4992, 0.498, 0.0959], ["In", 0.7569, 0.7471, 0.0913], ["P", 0.1425, 0.3749, 0.0401], ["P", 0.3782, 0.1202, 0.0506], ["P", 0.119, 0.8746, 0.0435], ["P", 0.3733, 0.616, 0.0491], ["P", 0.6306, 0.3758, 0.052], ["P", 0.8822, 0.1345, 0.044], ["P", 0.6354, 0.88, 0.0434], ["P", 0.8821, 0.6336, 0.0379], ["In", 0.0049, 0.2594, 0.9943], ["In", 0.2828, 0.9755, 0.0034], ["In", 0.9825, 0.7891, 0.9834], ["In", 0.2877, 0.4878, 0.9903], ["In", 0.5046, 0.2519, 0.0082], ["In", 0.763, 0.0077, 0.9965], ["In", 0.5091, 0.7369, 0.0052], ["In", 0.7323, 0.5124, 0.0006], ["Tm", 0.1878, 0.696, 0.8091], ["O", 0.5289, 0.6094, 0.72], ["O", 0.8711, 0.9088, 0.9578], ["Tm", 0.8287, 0.998, 0.896], ["Tm", 0.1629, 0.1327, 0.5616], ["Tm", 0.6997, 0.9939, 0.5251], ["O", 0.0199, 0.7762, 0.807], ["Tm", 0.8938, 0.3267, 0.7103], ["Tm", 0.9462, 0.4613, 0.8158], ["O", 0.3759, 0.6016, 0.5632], ["O", 0.9924, 0.459, 0.7456], ["Tm", 0.8987, 0.0355, 0.7247], ["O", 0.1872, 0.4372, 0.6857], ["O", 0.0815, 0.3386, 0.8129], ["Tm", 0.7778, 0.3337, 0.8984], ["O", 0.1767, 0.6719, 0.7392], ["Tm", 0.7328, 0.5199, 0.5367], ["O", 0.7984, 0.8919, 0.755], ["Nb", 0.5776, 0.1055, 0.9035], ["O", 0.6487, 0.451, 0.8742], ["Tm", 0.2188, 0.4395, 0.5626], ["O", 0.2058, 0.2454, 0.7351], ["Nb", 0.359, 0.2021, 0.7404], ["Tm", 0.1716, 0.4103, 0.7587], ["O", 0.6693, 0.7216, 0.7784], ["Tm", 0.5229, 0.7158, 0.55], ["Nb", 0.1302, 0.8053, 0.7124], ["O", 0.3099, 0.8687, 0.5945], ["O", 0.1471, 0.7326, 0.534], ["O", 0.139, 0.2931, 0.592], ["O", 0.8092, 0.1935, 0.7468], ["Tm", 0.5735, 0.4035, 0.7193], ["Tm", 0.2359, 0.705, 0.5979], ["O", 0.2747, 0.6957, 0.8687], ["O", 0.008, 0.924, 0.88], ["Tm", 0.0603, 0.2532, 0.8695], ["O", 0.3961, 0.2811, 0.7891], ["O", 0.5176, 0.4548, 0.6562], ["Tm", 0.1365, 0.2335, 0.6629], ["Tm", 0.6677, 0.8941, 0.8136], ["O", 0.4187, 0.3794, 0.8848], ["O", 0.7248, 0.1035, 0.9425], ["O", 0.8436, 0.6165, 0.8228], ["O", 0.6918, 0.1881, 0.5215], ["O", 0.4936, 0.242, 0.7092], ["O", 0.1324, 0.5549, 0.6085], ["Tm", 0.851, 0.7774, 0.6582], ["O", 0.1324, 0.8598, 0.9444], ["O", 0.3994, 0.8439, 0.505], ["Tm", 0.9345, 0.74, 0.8657], ["O", 0.5929, 0.88, 0.5657], ["O", 0.1303, 0.065, 0.6252], ["O", 0.9865, 0.1724, 0.6911], ["O", 0.6213, 0.6469, 0.4981], ["Tm", 0.2831, 0.5031, 0.8767], ["O", 0.9461, 0.403, 0.8833], ["Tm", 0.7283, 0.5269, 0.6441], ["Tm", 0.2805, 0.7405, 0.9353], ["O", 0.1583, 0.5659, 0.9472], ["Nb", 0.6183, 0.736, 0.7194], ["O", 0.5252, 0.0542, 0.5104], ["Tm", 0.0694, 0.9579, 0.8123], ["Tm", 0.4802, 0.2335, 0.5251], ["O", 0.5721, 0.4531, 0.7873], ["O", 0.6568, 0.8021, 0.6638], ["O", 0.1911, 0.3447, 0.9038], ["O", 0.3739, 0.441, 0.7271], ["O", 0.2543, 0.5185, 0.8061], ["O", 0.1515, 0.8072, 0.6539], ["Nb", 0.3758, 0.8933, 0.7675], ["O", 0.3759, 0.055, 0.7618], ["O", 0.4734, 0.8987, 0.8199], ["O", 0.2876, 0.8837, 0.7136], ["O", 0.8337, 0.8823, 0.5007], ["O", 0.9136, 0.204, 0.5892], ["O", 0.9615, 0.4126, 0.9631], ["Tm", 0.4932, 0.4593, 0.5872], ["O", 0.4609, 0.5856, 0.8465], ["O", 0.5641, 0.4256, 0.5222], ["O", 0.649, 0.1507, 0.6446], ["O", 0.6503, 0.2251, 0.8746], ["O", 0.3304, 0.3462, 0.5132], ["O", 0.2313, 0.8829, 0.7989], ["Tm", 0.5338, 0.4821, 0.9286], ["O", 0.9261, 0.8379, 0.6009], ["O", 0.9802, 0.7287, 0.7047], ["O", 0.6214, 0.5953, 0.5876], ["O", 0.4467, 0.1524, 0.8729], ["Nb", 0.8219, 0.176, 0.8073], ["O", 0.3364, 0.3958, 0.617], ["O", 0.5177, 0.8604, 0.7368], ["O", 0.0559, 0.9321, 0.7379], ["O", 0.5998, 0.6112, 0.9739], ["Tm", 0.4266, 0.9699, 0.5628], ["O", 0.8842, 0.6046, 0.6353], ["Tm", 0.9406, 0.0248, 0.6092], ["O", 0.7735, 0.4106, 0.5916], ["O", 0.9825, 0.3852, 0.6548], ["Tm", 0.3402, 0.2351, 0.9196], ["O", 0.6377, 0.9726, 0.8836], ["Tm", 0.418, 0.5571, 0.7781], ["Tm", 0.0399, 0.5529, 0.6675], ["Nb", 0.0204, 0.5196, 0.9223], ["Nb", 0.3373, 0.4834, 0.6686], ["O", 0.2519, 0.0645, 0.9453], ["Tm", 0.9705, 0.7989, 0.5406], ["Tm", 0.2811, 0.9711, 0.6506], ["O", 0.7614, 0.0348, 0.5838], ["O", 0.0638, 0.5775, 0.8638], ["Tm", 0.6537, 0.9724, 0.6341], ["O", 0.691, 0.396, 0.9537], ["Tm", 0.9654, 0.3728, 0.5873], ["O", 0.3293, 0.6305, 0.6554], ["O", 0.5367, 0.2769, 0.5853], ["O", 0.374, 0.7289, 0.7894], ["O", 0.8678, 0.6435, 0.5198], ["O", 0.4942, 0.1483, 0.9544], ["Tm", 0.527, 0.3201, 0.8372], ["O", 0.8825, 0.1696, 0.8698], ["O", 0.0598, 0.4444, 0.5311], ["Tm", 0.4737, 0.1925, 0.642], ["O", 0.8396, 0.9668, 0.6642], ["O", 0.3098, 0.149, 0.6741], ["O", 0.9388, 0.6554, 0.9315], ["O", 0.3712, 0.5754, 0.9372], ["O", 0.8122, 0.8594, 0.8511], ["O", 0.0258, 0.9871, 0.5424], ["O", 0.0251, 0.1322, 0.942], ["O", 0.1301, 0.153, 0.4945], ["O", 0.4658, 0.0129, 0.6292], ["O", 0.7383, 0.4064, 0.6937], ["O", 0.6042, 0.7419, 0.8575], ["O", 0.7045, 0.0782, 0.8121], ["O", 0.4033, 0.3586, 0.9704], ["O", 0.8092, 0.3389, 0.8175], ["Tm", 0.8639, 0.7304, 0.7634], ["Nb", 0.4468, 0.7585, 0.8536], ["Tm", 0.7288, 0.2233, 0.5896], ["O", 0.4202, 0.8226, 0.9052], ["Tm", 0.6582, 0.5833, 0.8286], ["O", 0.3629, 0.827, 0.9878], ["O", 0.8316, 0.4052, 0.4981], ["O", 0.764, 0.6602, 0.7083], ["Nb", 0.112, 0.0142, 0.9184], ["O", 0.3438, 0.1305, 0.5588], ["O", 0.9529, 0.0858, 0.7943], ["O", 0.1493, 0.0843, 0.8662]]}, "definitions": "The barrier for holes is the channel's valence edge less the insulator's, and that for electrons is the insulator's conduction edge less the channel's. By our own rule, the glass's valence edge passes over one filled level for every 20 anions, which in oxides usually puts it 0.2 to 0.7 eV under the highest, and with nitrogen can put it further. Its conduction edge passes over up to as many empty levels that are spread over fewer than ten atoms.", "run_times": ["r²SCAN and HSE06 on the channel's crystal in our DFT code (8 atoms): 28 s on 16 vCPUs (AMD EPYC).", "melt, quench and vibrations of the glass with PET-MAD, 6 runs (97 atoms): 1,325 to 2,399 s each on 4 vCPUs (AMD EPYC, Intel Xeon).", "r²SCAN relaxation of the glass in our DFT code, 6 runs (97 atoms): 447 to 767 s each on 16 vCPUs (AMD EPYC, Intel Xeon).", "levels of the glass in our DFT code, once with HSE06 and twice with dielectric-dependent PBE0, 6 runs (97 atoms): 225 to 471 s each on 16 vCPUs (AMD EPYC, Intel Xeon).", "melt and quench of the insulator on the channel with PET-MAD, 10 runs (235 atoms): 542 to 2,800 s each on 16 vCPUs (AMD EPYC, Intel Xeon).", "r²SCAN relaxation of the stack in our DFT code, 10 runs (235 atoms): 263 to 876 s each on 16 vCPUs (AMD EPYC, Intel Xeon)."]}